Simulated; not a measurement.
{"formula": "NiPt6Au", "space_group": "P4/mmm", "property": "relaxed structure and formation energy", "method": {"name": "r²SCAN", "program": "dft", "known_error": "On magnetic metals in our tests, it missed measured formation enthalpies by 0.08 eV per atom and volumes by 2% on average. Its competing phases and elements may have used any of our builds. Put on one zero, their energies agreed within 0.13 meV per atom in nine of ten, but about one magnetic run in fifty ended in another state."}, "notes": ["A learned potential took the relaxation's first steps, and DFT finished it. No distortion of lower symmetry was looked for, except any that an order of spins or orbitals brings, so the crystal may be unstable against one.", "The values with spin–orbit coupling rest on a further run, with no atom moved and the spins started along c. All the others leave it out.", "The hull is built from a list of measured and predicted phases of these elements, in the same method. Most of those were relaxed by a learned potential and then loosely by DFT, which in a few left the potential's cell as it was.", "In our tests the cohesive energies of 22 transition metals missed by 0.4 eV per atom on average, and a compound carries its elements' errors in proportion.", "The states at the Fermi level are averaged over about 0.1 eV.", "A label such as Pt1 counts that element's sites, in the structure's order.", "The formation energy is relative to ferromagnetic fcc Ni, fcc Pt and fcc Au.", "Our list of phases has no other structure of this formula, so none was compared.", "r²SCAN can give a metal moments that are too large, or that the real one lacks, and can choose the wrong order."], "values": {"formation_energy_eV_per_atom": -0.018, "energy_above_hull_meV_per_atom": 35, "cohesive_energy_eV_per_atom": 5.29, "band_gap_eV": 0.0, "states_at_fermi_level_per_eV_per_atom": 0.94, "unenhanced_sommerfeld_coefficient_mJ_per_K2_per_mol_of_atoms": 2.21, "density_g_per_cm3": 19.67, "volume_Å3_per_atom": 15.05, "magnetic_order": "antiferromagnetic", "kind_of_order_is_decided_in_this_method": true, "net_moment_μB_per_formula_unit": 0.0, "formation_energy_with_spin_orbit_eV_per_atom": -0.014, "band_gap_with_spin_orbit_eV": 0.0, "states_at_fermi_level_with_spin_orbit_per_eV_per_atom": 1.0, "dimensions_of_bonding": 3, "is_polar": false, "nearest_neighbours_Å": {"Ni–Pt": 2.7, "Pt–Pt": 2.7, "Pt–Au": 2.77}, "neighbours": {"Ni": "12 Pt (8 at 2.70 and 4 at 2.77 Å) [cuboctahedron]", "Pt1": "8 Pt at 2.70 Å and 4 Ni at 2.77 Å [cuboctahedron]", "Pt2": "4 Au at 2.77 Å and 8 Pt at 2.84 Å [cuboctahedron]", "Pt3": "2 Ni at 2.70 Å, 8 Pt (2 at 2.70, 4 at 2.77 and 2 at 2.84 Å) and 2 Au at 2.84 Å [cuboctahedron]", "Au": "12 Pt (4 at 2.77 and 8 at 2.84 Å) [cuboctahedron]"}, "shortest_distances_of_other_pairs_Å": {"Ni–Au": 3.92, "Ni–Ni": 3.92, "Au–Au": 3.92}, "lowest_mixture_of_other_formulas": [{"formula": "NiPt5", "space_group": "Cmmm", "share_of_atoms": 0.75, "formation_energy_eV_per_atom": -0.07, "structure_is_from": "Alexandria"}, {"formula": "Au", "share_of_atoms": 0.125}, {"formula": "Pt", "share_of_atoms": 0.125}], "energy_above_that_mixture_meV_per_atom": 35}, "structure": {"cell": {"a": 3.92, "c": 7.838}, "sites": [["Ni", "1a", 0, 0, 0], ["Pt", "1c", 0.5, 0.5, 0], ["Pt", "1d", 0.5, 0.5, 0.5], ["Pt", "4i", 0, 0.5, 0.2372], ["Au", "1b", 0, 0, 0.5]], "relaxed_in": "r²SCAN", "before_relaxation": {"source": "a calculated one from the Alexandria database", "space_group": "P4/mmm", "cell": {"a": 3.955, "c": 7.912}, "sites": [["Ni", "1a", 0, 0, 0], ["Pt", "1c", 0.5, 0.5, 0], ["Pt", "1d", 0.5, 0.5, 0.5], ["Pt", "4i", 0, 0.5, 0.2374], ["Au", "1b", 0, 0, 0.5]]}}, "run_times": {"relaxation_and_ground_state": ["The learned potential PET-OMat, first guess at the structure, which DFT may not use (8 atoms): 9 s on 4 vCPUs (AMD EPYC).", "r²SCAN single point, 9 runs (spin-polarised): from 22 s (8 atoms, 64 k-points) to 99 s (8 atoms, 800 k-points) on 4 vCPUs (AMD EPYC), summing to 8.0 min.", "r²SCAN single point (16 atoms, 250 k-points, spin-polarised, light settings): 28 s on 16 vCPUs (AMD EPYC).", "r²SCAN relaxation, 3 runs (8 atoms, spin-polarised, 6 steps): from 59 s (294 k-points) to 1.7 min (800 k-points) on 16 vCPUs (AMD EPYC), summing to 4.2 min.", "r²SCAN single point, 2 runs (light settings): 11 s (8 atoms, 384 k-points) and 33 s (16 atoms, 200 k-points, spin-polarised) on 4 vCPUs (AMD EPYC).", "r²SCAN single point, 2 runs (16 atoms, spin-polarised): 21 s (192 k-points, light settings) and 27 s (400 k-points) on 16 vCPUs (AMD EPYC).", "r²SCAN relaxation, 2 runs (16 atoms, spin-polarised, 4 steps): 16 s (147 k-points) and 35 s (400 k-points) on 16 vCPUs (AMD EPYC).", "r²SCAN single point with band energies (16 atoms, 400 k-points, bands at 99 k-points, spin-polarised): 48 s on 16 vCPUs (AMD EPYC).", "r²SCAN single point with density of states (16 atoms, 72 k-points, 576-point k-mesh for the density of states, spin-polarised): 22 s on 16 vCPUs (AMD EPYC).", "r²SCAN+SOC single point with density of states (16 atoms, 72 k-points, 576-point k-mesh for the density of states): 66 s on 16 vCPUs (AMD EPYC).", "Together these used 2.9 vCPU-hours."]}}